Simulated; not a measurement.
{"formula": "Pt3Au2Ga2", "space_group": "R-3m", "property": "relaxed structure and formation energy", "method": {"name": "r²SCAN", "program": "our DFT code", "known_error": "On alloys and other crystals with few anions or none in our tests, it missed measured formation enthalpies by 0.05 eV per atom and volumes by 1.5% on average. Its competing phases and elements may have used any of our builds. Put on one zero, their energies agreed within 0.13 meV per atom in nine of ten, but about one magnetic run in fifty ended in another state."}, "notes": ["A learned potential took the relaxation's first steps, and DFT finished it. No distortion of lower symmetry was looked for, except any that an order of spins or orbitals brings, so the crystal may be unstable against one.", "The values with spin–orbit coupling rest on a further run, with no atom moved. All the others leave it out. In our tests on six compounds, our DFT code and VASP differed by 0.01 eV per atom on average in the coupling's effect on the formation energy.", "The hull is built from a list of measured and predicted phases of these elements, in the same method. Most of those were relaxed by a learned potential and then loosely by DFT, which in a few left the potential's cell as it was.", "In our tests the cohesive energies of 22 transition metals missed by 0.4 eV per atom on average, and a compound carries its elements' errors in proportion.", "The states at the Fermi level are averaged over about 0.1 eV.", "A label such as Pt1 counts that element's sites, in the structure's order.", "The formation energy is relative to fcc Pt, fcc Au and α-Ga.", "Our list of phases has no other structure of this formula, so none was compared."], "values": {"formation_energy_eV_per_atom": -0.344, "energy_above_hull_meV_per_atom": 108, "cohesive_energy_eV_per_atom": 4.57, "band_gap_eV": 0.0, "states_at_fermi_level_per_eV_per_atom": 0.4, "unenhanced_sommerfeld_coefficient_mJ_per_K2_per_mol_of_atoms": 0.95, "density_g_per_cm3": 16.05, "volume_Å3_per_atom": 16.54, "magnetic_order": "none", "formation_energy_with_spin_orbit_eV_per_atom": -0.319, "band_gap_with_spin_orbit_eV": 0.0, "states_at_fermi_level_with_spin_orbit_per_eV_per_atom": 0.43, "dimensions_of_bonding": 3, "is_polar": false, "nearest_neighbours_Å": {"Pt–Ga": 2.5, "Pt–Au": 2.81}, "neighbours": {"Pt1": "6 Ga at 2.76 Å, 6 Pt at 2.89 Å and 2 Au at 2.91 Å", "Pt2": "4 Ga (3 at 2.50 and 1 at 2.68 Å), 4 Au (1 at 2.81 and 3 at 2.87 Å) and 3 Pt at 2.89 Å", "Au": "5 Pt (1 at 2.81, 3 at 2.87 and 1 at 2.91 Å), 3 Au at 2.85 Å and 3 Ga at 3.02 Å", "Ga": "7 Pt (3 at 2.50, 1 at 2.68 and 3 at 2.76 Å) and 3 Au at 3.02 Å"}, "shortest_distances_of_other_pairs_Å": {"Ga–Ga": 3.46}, "lowest_mixture_of_other_formulas": [{"formula": "Pt3Ga2", "space_group": "P6_3/mmc", "share_of_atoms": 0.714, "formation_energy_eV_per_atom": -0.632, "structure_is_by_analogy": true}, {"formula": "Au", "share_of_atoms": 0.286}], "energy_above_that_mixture_meV_per_atom": 108}, "structure": {"cell": {"a": 4.311, "c": 21.58}, "sites": [["Pt", "3a", 0, 0, 0], ["Pt", "6c", 0, 0, 0.2651], ["Au", "6c", 0, 0, 0.1346], ["Ga", "6c", 0, 0, 0.3891]], "relaxed_in": "r²SCAN", "before_relaxation": {"source": "a calculated one from the Alexandria database", "space_group": "R-3m", "cell": {"a": 4.36, "c": 21.725}, "sites": [["Pt", "3a", 0, 0, 0], ["Pt", "6c", 0, 0, 0.2656], ["Au", "6c", 0, 0, 0.1346], ["Ga", "6c", 0, 0, 0.3898]]}}, "notes_on_the_results": {"notes": ["No lower state came from starting with parallel spins."]}, "run_times": {"relaxation_and_ground_state": ["The learned potential PET-MAD, first guess at the structure, which DFT may not use (7 atoms): 12 s on 4 vCPUs (AMD EPYC).", "Our DFT code, r²SCAN single point, 5 runs (7 atoms): from 10 s (256 k-points, light settings) to 24 s (864 k-points) on 4 vCPUs (Intel Xeon), summing to 77 s.", "Our DFT code, r²SCAN relaxation (7 atoms, 392 k-points, 5 steps): 24 s on 4 vCPUs (Intel Xeon).", "Our DFT code, r²SCAN relaxation (7 atoms, 864 k-points, 7 steps): 13 s on 16 vCPUs (Intel Xeon).", "Our DFT code, r²SCAN single point with band energies (7 atoms, 400 k-points, bands at 229 k-points): 39 s on 4 vCPUs (Intel Xeon).", "Our DFT code, r²SCAN single point with density of states (7 atoms, 196 k-points, 1,568-point k-mesh for the density of states): 12 s on 4 vCPUs (Intel Xeon).", "Our DFT code, r²SCAN+SOC single point with density of states (7 atoms, 196 k-points, 1,568-point k-mesh for the density of states): 18 s on 16 vCPUs (Intel Xeon).", "Together these used 19 vCPU-minutes."]}}